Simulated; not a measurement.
{"material": "amorphous SiO₂/largely crystalline HfO₂ with an oxide layer of 75% Pb and 25% Sr", "family": "dipole layers between amorphous silica and largely crystalline hafnia", "design": {"dopant": "Pb", "codopant": "Sr", "share": 25}, "added_cations_1e14_per_cm2": {"Pb": 5.44, "Sr": 1.81}, "method": "Learned potentials made this structure. NEP89 quenched the two films, and PET-MAD relaxed them, and then, with every mass set to 25 u, melted the middle of the stack at 5000 K, held it at 3200 K for 4.5 ps, cooled it to 1400 K in 9 ps and then to 100 K, and relaxed it. r²SCAN at 500 eV (PAW, Γ point, dipole correction) then relaxed it for up to 12 steps, towards 0.12 eV/Å. Atoms tagged 0 stayed where the potentials put them, and those tagged 2 moved as one body. The undoped stacks' and crystalline oxides' values were calculated beforehand in the DFT code, with the same PAW files. A threshold shift is the vacuum step of a blank, which is the same stack with a layer of HfO₂, less this stack's.", "check_against_measurements": "This method missed its check: for six elements, differences between mean shifts were 0.32 V off, where 0.25 was allowed and predicting no change gives 0.44. That supports a large change's direction, and not its size. The other quantities are unchecked. No measured shift was compared for Pb. Measured with Sr alone, in other stacks: the most negative of five caps of unknown dose (Kirsch et al., Applied Physics Letters, 2008), whose shifts were 0.25 to 0.6 V in size (Sivasubramani et al., VLSI Symposium 2007).", "limits": "There is no silicon channel, gate metal or fixed charge, and the layer was put at the interface by hand. The potentials have no explicit long-range electrostatics. PET-MAD's energies favour large dipoles more than r²SCAN's do, so it probably exaggerates differences between layers. The slab's free faces can set its gap. The melt's height is fixed by an assumed volume for each oxide, which the added thickness mostly repeats.", "note": "This is one small glass. Its step scatters from glass to glass by 0.6 to 1.2 V, depending on the layer, so only the mean of many is a prediction. A state's shares are as the DFT code divides it among the atoms, and another division would give other shares.", "zero_of_the_shifts": "The blank only adds HfO₂ to HfO₂, which should shift nothing, yet its vacuum step lies 0.26 ± 0.05 V from that of the stack with no layer, for an unknown cause. So the zero of these shifts is unsure by about that much, and those from the blank were mostly more negative than the measured ones.", "threshold_shift_of_all_cells_V": {"mean": -1.01, "standard_error": 0.082, "cells": 128, "mean_from_the_stack_with_no_layer": -0.745}, "r2SCAN": {"vacuum_step_hafnia_less_silica_eV": -1.408, "slab_gap_eV": 3.531, "highest_filled_state_shares": {"O": 0.93, "Si": 0.05, "Hf": 0.0, "Sr": 0.0, "Pb": 0.02}, "lowest_empty_state_shares": {"O": 0.37, "Si": 0.02, "Hf": 0.03, "Sr": 0.0, "Pb": 0.58}, "threshold_shift_V": -0.595, "largest_force_left_eV_per_angstrom": 0.073, "dopants": {"Pb": {"effective_coordination_number": 3.17, "oxygen_bond_angstrom": 2.321, "share_of_its_oxygens_on_Si": 0.44, "share_of_its_oxygens_on_Hf": 0.56}, "Sr": {"effective_coordination_number": 5.49, "oxygen_bond_angstrom": 2.532, "share_of_its_oxygens_on_Si": 0.31, "share_of_its_oxygens_on_Hf": 0.69}}, "Si_O_Si_bridges": 45, "oxygens_on_one_Si": 7, "O_O_bonds": 0}, "structure_from_the_learned_potentials": {"cell_angstrom": [10.5, 10.5, 30.0], "elements": "O O Si O Si Si Si O O O O Si O O O O O O O Si O Si O Si O Si Si O O Si O Si O O O O O Si O O Si O Si Si O O Si O O O O Si Si O O O Si O Si O O O O O O O O Si O Si Si O Hf O O Hf O Hf O O Hf O Hf O O O O O Hf Hf O O Hf O O O O Hf O O Hf O O O O O O O Hf Hf O O O O Hf O Hf O Hf Hf O O Hf Hf Hf O O Hf O O Hf O Hf O O O O Hf O Hf O O O O Sr Pb O Pb O Pb Pb O O O O Pb O Pb Sr O", "tags": "0111000110110110100101010110110110111100010001011111101100011000100111012211111112222121122112112121121111221221212222211222112122222111221121211111111111111111", "positions_angstrom": [[1.367, 3.552, 9.187], [2.021, 5.16, 11.12], [6.824, 4.962, 9.737], [4.929, 4.599, 12.607], [2.68, 0.043, 7.392], [1.785, 3.06, 7.691], [7.221, 2.867, 6.076], [4.561, 9.728, 13.251], [8.882, 8.903, 11.066], [1.906, 1.447, 7.624], [6.349, 8.998, 11.476], [4.889, 8.647, 12.094], [5.672, 4.278, 8.779], [1.627, 6.511, 16.013], [4.957, 7.183, 12.783], [3.459, 10.0, 8.738], [3.718, 2.521, 13.431], [0.466, 3.497, 6.765], [2.461, 7.602, 8.717], [2.988, 1.638, 14.545], [6.526, 1.433, 5.674], [0.856, 7.077, 14.708], [8.234, 2.994, 7.428], [7.55, 9.779, 10.715], [9.153, 5.465, 6.698], [5.902, 5.899, 12.392], [7.646, 2.372, 11.455], [6.089, 9.77, 6.908], [7.714, 0.715, 11.338], [5.133, 10.046, 14.789], [8.081, 5.749, 9.016], [10.495, 8.796, 10.956], [1.009, 2.81, 11.715], [5.876, 3.805, 6.288], [1.846, 0.699, 13.915], [0.389, 7.248, 11.177], [6.218, 6.068, 10.798], [2.042, 3.584, 10.693], [10.291, 7.312, 8.011], [7.688, 7.738, 7.486], [4.943, 3.433, 7.599], [9.981, 10.332, 14.514], [8.811, 6.591, 7.819], [9.366, 3.856, 6.546], [3.839, 0.305, 6.244], [3.799, 8.557, 10.89], [5.399, 0.698, 6.641], [3.568, 3.036, 10.9], [10.023, 4.874, 11.957], [7.065, 5.912, 13.507], [1.481, 8.609, 14.486], [0.812, 5.883, 11.908], [9.911, 3.222, 11.722], [5.242, 8.067, 8.698], [9.177, 2.508, 10.508], [9.743, 7.109, 14.743], [3.756, 8.474, 9.27], [8.5, 3.417, 5.156], [6.584, 8.789, 8.076], [7.201, 3.784, 10.721], [2.409, 2.554, 15.763], [1.533, 9.385, 7.095], [3.312, 3.668, 7.389], [7.314, 9.8, 9.125], [6.642, 0.093, 14.817], [0.505, 9.265, 9.488], [5.182, 1.82, 7.831], [0.859, 9.94, 13.748], [8.681, 2.813, 12.8], [4.632, 3.046, 12.18], [1.046, 8.33, 8.274], [0.623, 9.661, 12.172], [8.389, 9.648, 23.31], [4.891, 0.584, 24.837], [6.653, 9.668, 19.288], [1.394, 10.436, 19.31], [1.436, 0.067, 17.311], [3.726, 2.365, 17.369], [8.419, 9.364, 21.177], [4.905, 9.387, 21.224], [9.951, 2.989, 20.626], [10.136, 5.516, 23.028], [1.384, 4.397, 23.314], [3.139, 0.26, 23.025], [3.137, 5.507, 23.019], [8.597, 0.725, 17.551], [10.139, 0.265, 23.017], [9.624, 3.876, 18.912], [4.861, 5.674, 19.007], [6.638, 6.983, 24.41], [1.386, 0.582, 24.838], [4.062, 0.7, 15.354], [4.826, 0.116, 19.593], [1.384, 3.024, 24.788], [4.809, 4.266, 21.157], [1.34, 6.853, 20.969], [4.883, 3.026, 24.792], [8.335, 5.484, 18.986], [3.136, 2.982, 22.832], [5.028, 1.725, 20.776], [6.585, 3.091, 20.765], [8.385, 5.836, 24.844], [3.258, 9.326, 19.147], [1.377, 3.712, 20.989], [3.041, 6.646, 18.953], [2.876, 1.435, 19.401], [10.137, 8.239, 22.831], [6.637, 8.237, 22.827], [6.669, 8.071, 20.674], [10.138, 6.986, 24.416], [4.888, 5.834, 24.833], [4.909, 6.903, 20.683], [10.139, 2.989, 22.83], [8.336, 4.194, 21.198], [3.138, 6.981, 24.407], [3.138, 8.233, 22.823], [10.139, 1.732, 24.412], [6.639, 0.264, 23.02], [6.638, 1.73, 24.415], [3.267, 2.997, 20.679], [8.009, 1.764, 20.313], [8.389, 0.582, 24.838], [1.388, 9.647, 23.309], [3.138, 1.73, 24.416], [10.121, 7.814, 20.671], [3.632, 3.862, 18.797], [8.387, 8.278, 24.783], [3.034, 7.858, 20.7], [4.887, 8.275, 24.781], [8.39, 3.024, 24.785], [4.887, 4.393, 23.313], [6.638, 5.512, 23.022], [8.388, 4.399, 23.315], [6.528, 4.19, 19.083], [10.467, 1.221, 19.877], [8.312, 6.829, 20.744], [1.39, 8.276, 24.782], [4.889, 9.647, 23.309], [8.008, 5.298, 16.977], [8.597, 0.064, 19.397], [1.39, 5.835, 24.839], [1.505, 9.435, 21.135], [6.633, 2.985, 22.834], [10.179, 9.236, 19.18], [7.106, 2.641, 17.028], [6.739, 7.382, 16.622], [5.997, 2.226, 12.073], [3.975, 5.142, 15.211], [4.942, 3.454, 16.343], [8.132, 9.155, 13.945], [8.754, 5.035, 14.626], [5.221, 1.212, 17.928], [6.644, 6.889, 18.86], [4.872, 6.21, 17.021], [10.027, 6.604, 18.909], [10.387, 1.325, 16.311], [4.917, 8.744, 15.701], [1.211, 5.375, 18.198], [2.902, 8.437, 16.845], [1.326, 6.174, 13.42]]}, "structure_after_r2SCAN": {"cell_angstrom": [10.5, 10.5, 30.0], "elements": "O O Si O Si Si Si O O O O Si O O O O O O O Si O Si O Si O Si Si O O Si O Si O O O O O Si O O Si O Si Si O O Si O O O O Si Si O O O Si O Si O O O O O O O O Si O Si Si O Hf O O Hf O Hf O O Hf O Hf O O O O O Hf Hf O O Hf O O O O Hf O O Hf O O O O O O O Hf Hf O O O O Hf O Hf O Hf Hf O O Hf Hf Hf O O Hf O O Hf O Hf O O O O Hf O Hf O O O O Sr Pb O Pb O Pb Pb O O O O Pb O Pb Sr O", "tags": "0111000110110110100101010110110110111100010001011111101100011000100111012211111112222121122112112121121111221221212222211222112122222111221121211111111111111111", "positions_angstrom": [[1.367, 3.552, 9.187], [2.063, 5.086, 11.153], [6.852, 4.92, 9.732], [4.908, 4.503, 12.537], [2.68, 0.043, 7.392], [1.785, 3.06, 7.691], [7.221, 2.867, 6.076], [4.563, 9.692, 13.214], [8.825, 8.732, 10.986], [1.906, 1.447, 7.624], [6.326, 8.909, 11.449], [4.871, 8.584, 12.079], [5.672, 4.278, 8.779], [1.39, 6.386, 15.882], [4.915, 7.113, 12.762], [3.459, 10.0, 8.738], [3.707, 2.402, 13.278], [0.466, 3.497, 6.765], [2.461, 7.602, 8.717], [2.864, 1.571, 14.346], [6.526, 1.433, 5.674], [0.655, 7.029, 14.604], [8.234, 2.994, 7.428], [7.538, 9.688, 10.711], [9.153, 5.465, 6.698], [5.871, 5.827, 12.387], [7.67, 2.264, 11.389], [6.089, 9.77, 6.908], [7.749, 0.584, 11.425], [5.062, 10.088, 14.752], [8.081, 5.749, 9.016], [10.436, 8.691, 10.886], [1.017, 2.725, 11.664], [5.876, 3.805, 6.288], [1.8, 0.59, 13.684], [0.385, 7.15, 11.008], [6.246, 5.998, 10.814], [2.056, 3.53, 10.672], [10.291, 7.312, 8.011], [7.688, 7.738, 7.486], [4.943, 3.433, 7.599], [9.918, 10.342, 14.418], [8.811, 6.591, 7.819], [9.366, 3.856, 6.546], [3.839, 0.305, 6.244], [3.775, 8.534, 10.886], [5.399, 0.698, 6.641], [3.582, 2.967, 10.782], [9.996, 4.768, 11.683], [6.976, 5.802, 13.55], [1.365, 8.526, 14.398], [0.753, 5.797, 11.78], [9.914, 3.113, 11.595], [5.242, 8.067, 8.698], [9.18, 2.326, 10.417], [9.554, 7.145, 14.634], [3.756, 8.474, 9.27], [8.5, 3.417, 5.156], [6.584, 8.789, 8.076], [7.271, 3.708, 10.656], [2.232, 2.52, 15.504], [1.533, 9.385, 7.095], [3.312, 3.668, 7.389], [7.314, 9.8, 9.125], [6.504, 0.298, 14.786], [0.505, 9.265, 9.488], [5.182, 1.82, 7.831], [0.769, 9.865, 13.662], [8.705, 2.735, 12.702], [4.637, 2.961, 12.057], [1.046, 8.33, 8.274], [0.508, 9.54, 12.116], [8.193, 9.393, 22.976], [4.695, 0.328, 24.503], [6.471, 9.433, 18.965], [1.215, 10.196, 18.975], [1.305, -0.091, 16.994], [3.573, 2.158, 17.107], [8.239, 9.12, 20.84], [4.718, 9.142, 20.895], [9.756, 2.732, 20.296], [9.94, 5.261, 22.695], [1.188, 4.142, 22.98], [2.943, 0.005, 22.692], [2.941, 5.252, 22.685], [8.438, 0.46, 17.216], [9.943, 0.01, 22.684], [9.442, 3.624, 18.591], [4.704, 5.449, 18.682], [6.442, 6.728, 24.077], [1.19, 0.327, 24.505], [3.882, 0.658, 15.26], [4.654, -0.113, 19.277], [1.188, 2.769, 24.454], [4.633, 4.018, 20.842], [1.163, 6.615, 20.624], [4.687, 2.77, 24.458], [8.152, 5.227, 18.733], [2.94, 2.726, 22.498], [4.83, 1.477, 20.483], [6.392, 2.834, 20.427], [8.19, 5.58, 24.511], [3.08, 9.109, 18.841], [1.179, 3.461, 20.664], [2.886, 6.43, 18.632], [2.697, 1.219, 19.07], [9.941, 7.983, 22.498], [6.441, 7.982, 22.494], [6.492, 7.833, 20.348], [9.942, 6.731, 24.082], [4.692, 5.579, 24.5], [4.737, 6.66, 20.363], [9.943, 2.734, 22.497], [8.136, 3.955, 20.852], [2.942, 6.725, 24.073], [2.942, 7.978, 22.489], [9.943, 1.477, 24.078], [6.443, 0.009, 22.686], [6.443, 1.475, 24.082], [3.08, 2.77, 20.358], [7.833, 1.515, 19.991], [8.193, 0.327, 24.504], [1.192, 9.392, 22.976], [2.942, 1.475, 24.082], [9.94, 7.581, 20.342], [3.466, 3.665, 18.514], [8.191, 8.022, 24.45], [2.86, 7.623, 20.376], [4.691, 8.02, 24.447], [8.194, 2.769, 24.452], [4.691, 4.137, 22.979], [6.443, 5.256, 22.688], [8.192, 4.144, 22.982], [6.344, 3.955, 18.759], [10.29, 0.986, 19.514], [8.129, 6.585, 20.462], [1.194, 8.021, 24.448], [4.693, 9.391, 22.976], [7.861, 5.081, 16.682], [8.419, -0.18, 19.062], [1.194, 5.58, 24.506], [1.31, 9.19, 20.806], [6.437, 2.73, 22.501], [10.008, 8.996, 18.836], [6.921, 2.32, 16.558], [6.626, 7.156, 16.304], [6.004, 2.147, 11.936], [3.734, 4.914, 14.974], [4.77, 3.294, 16.105], [8.017, 9.264, 13.948], [8.764, 4.961, 14.552], [5.102, 1.056, 17.682], [6.49, 6.649, 18.555], [4.692, 6.073, 16.702], [9.829, 6.358, 18.613], [10.272, 1.3, 16.204], [4.923, 8.8, 15.673], [1.049, 5.143, 17.947], [2.865, 8.182, 16.597], [1.104, 6.108, 13.326]]}, "run_times": ["melt and quench of 2 cells with the learned potential PET-MAD, 64 runs (160 atoms): 2,044 to 4,398 s each on 4 vCPUs (AMD EPYC, Intel Xeon).", "r²SCAN relaxation, 128 runs (160 atoms): 132 to 1,260 s each on 16 vCPUs (AMD EPYC, Intel Xeon).", "HSE06 single point, 4 runs (160 atoms): 402 to 963 s each on 16 vCPUs (AMD EPYC, Intel Xeon)."]}